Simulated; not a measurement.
{"formula": "Sb2S3", "space_group": "Pnma", "property": "point defect", "of": {"defect": "O on S's site", "site": ["S", "4c", 0.2045, 0.25, 0.3091]}, "method": {"name": "r²SCAN+rVV10 supercell at one k-point, searched from several starting structures in PBEsol, relaxed in VASP, given its energies by single points in our DFT code, corrected for its size, and set against HSE06's band edges, with VASP's changes of energy in a larger supercell of 120 atoms", "program": "VASP 6.6.1 for the supercells' structures, with our DFT code for their energies, our DFT code for the band edges and the permittivity, and pydefect 0.10.1 for the correction", "known_error": "This sort of defect wasn't checked systematically, but donors' levels deeper than 0.1 eV were 0.4 eV from measured ones on average, and anion vacancies' 0.6 eV; formation energies were 0.5 eV off for Schottky and Frenkel pairs, nearly all in halides, and a like calculation of neutral oxygen vacancies was 0.8 eV off; those tests had no larger supercell. All those tests but the oxygen vacancies' had VASP's energies for the supercells, and not our DFT code's. The cells weren't relaxed again in our DFT code, which would usually change the energies only slightly. A capture's relaxation and emission peak are more sensitive to that."}, "notes": ["O₂ is taken as no richer than at 1000 K and 1 bar, and all else is at 0 K.", "An electron that might trap itself beside it wasn't sought. Only the nearest neighbours are listed, so longer bonds may be left out. An element's sites are numbered in the order in which the structure lists them.", "The remaining notes are on the crystal's structure and ground state.", "The gap in r²SCAN+rVV10 is typically 20 to 30% too narrow, by our tests."], "caution": "Some of these results are doubtful; see the notes after them.", "values": {"host_band_gap_eV": 1.82, "stable_charges": [0, -2], "transition_levels": [{"charges": "0/-2", "above_valence_band_eV": 1.64, "below_conduction_band_eV": 0.19}], "formation_energy_with_fermi_level_at_valence_band_top_eV": {"+2": 0.81, "0": 0.69, "-1": 2.77, "-2": 3.97}, "formation_energy_with_fermi_level_in_mid_gap_eV": 0.69, "growth_for_these_energies": {"favours_the_defect": "most", "chemical_potentials_from_elements_at_0_K_eV": {"O": -2.11, "S": -0.21}, "in_equilibrium_with": ["solid Sb₂OS₂ from the Materials Project"]}}, "structure": {"cell": {"a": 11.479, "b": 3.842, "c": 11.215}, "sites": [["Sb", "4c", 0.0289, 0.25, 0.1732], ["Sb", "4c", 0.3526, 0.25, 0.965], ["S", "4c", 0.0496, 0.25, 0.6223], ["S", "4c", 0.2045, 0.25, 0.3091], ["S", "4c", 0.376, 0.25, 0.5608]], "relaxed_in": "r²SCAN+rVV10", "starting_structure": "a calculated one from the Materials Project"}, "ground_state": {"method": "r²SCAN+rVV10", "program": "our DFT code", "energy_above_hull_meV_per_atom": 0, "magnetic_order": "none"}, "notes_on_the_results": {"notes": ["Charges from +2 to −2 were calculated, in a supercell of 60 atoms whose images lie 11.2 Å apart. There, at one mean-value k-point, away from Γ, VASP relaxed 70 defect structures with PBEsol, and then, with r²SCAN+rVV10, the best at each charge that the defect held. A relaxation stops, often at its first step in the second functional, once it is predicted to gain under 4 meV more in the first or 8 meV in the second, and that gain is counted. One that runs out of steps may have up to 50 meV left. The size correction (after Kumagai and Oba) uses a static permittivity of 11 to 123 by axis. Each of three sites of S had its own search through the charges. The numbers here are for the site S2, on which the defect costs least in r²SCAN+rVV10, to within 0.1 eV, in mid-gap.", "Aligned by the mean electrostatic potential, HSE06's valence-band top lies 0.21 eV below r²SCAN+rVV10's, and its conduction-band bottom 0.17 eV above r²SCAN+rVV10's, whose gap is 1.44 eV with the supercell's settings. These values leave out spin–orbit coupling, which narrows the ground state's gap by 0.05 eV. Unless it is said below, a deep level stays put while those edges move, so its depth changes by that edge's shift.", "The formation energies and levels are from single points in our DFT code with r²SCAN+rVV10, at the same k-point, on the structures that VASP relaxed: the perfect cell's and the defect's at charges of +2, 0, −1 and −2. The elements' energies are our DFT code's too, as the chemical potentials are. The structures, the spins, the orbitals that decide which states count, the changes in the larger supercell and the relaxation that follows a capture are VASP's. So are r²SCAN's own gap and band edges above. Any other structure's energy is VASP's, plus the two codes' difference at the nearest of those charges.", "With r²SCAN+rVV10, VASP also relaxed the states that are stable or nearly so in a larger supercell, of 120 atoms whose images lie 16.0 Å apart, and corrected them likewise. That changed their energies by +0.08 eV at +2, −0.01 eV at 0, −0.02 eV at −1 and −0.02 eV at −2. The results include those changes, while the structures, the relaxation that follows a capture and any other state's energy are the first cell's. Counting from the valence-band top, the first cell alone gave (0/−2) at 1.64 eV.", "The level (0/−2) takes more than one electron at once (negative U), and there the charge −1 lies 0.44 eV higher. No positive state was found to be stable in the gap (though the crossing (+2/0) lies only 0.06 eV inside the valence band).", "At a charge of 0, it has 3 Sb at 2.08 to 2.45 Å, where S had 3 Sb at 2.53 to 2.68 Å, and lies 0.7 Å off the site. At a charge of −2, it has 3 Sb at 2.08 to 2.27 Å, where S had 3 Sb at 2.53 to 2.68 Å, and lies 0.8 Å off the site.", "At a charge of +2 it or the atoms near it can rearrange, but the best such structure that was found misses being stable by 0.12 eV where it comes nearest: it has 1 S at 1.70 Å and 3 Sb at 2.23 to 2.82 Å, where S had 3 Sb at 2.53 to 2.68 Å, and lies 1.4 Å off the site.", "No figures are given for its capture of a hole at a charge of −2, since the larger supercell changed the energies of the two charges, but the atoms' relaxation between them was calculated only in the smaller one.", "That near the conduction-band bottom, and at so high a charge, (0/−2) may not lie in the gap at all, given the error of the correction for the cell's size.", "The levels on the other sites are only for information, and are from r²SCAN+rVV10's energies in the first supercell, counted from HSE06's valence-band top. On S1 it costs 0.01 eV more in mid-gap, and has (0/−2) unsettled at 1.46 eV. On S3 it costs 0.07 eV more in mid-gap, and has (+2/0) at 0.08 eV; (0/−2) at 1.41 eV. So a lower state on another site may have been missed.", "The remaining notes are on the crystal's structure and ground state.", "The crystal's relaxation began in space group Pmn2_1 with 20 atoms in the primitive cell, and ended within 0.03 Å of the higher symmetry of space group Pnma.", "Only estimates put some other structures of this formula higher, so one may still be lower. They rest partly on a stored DFT result in ABINIT's r²SCAN, shifted by a fit to the scale of our DFT code's r²SCAN+rVV10, and partly on a structure that a learned potential relaxed, and DFT didn't."]}, "run_times": {"this_property": ["Our DFT code, r²SCAN single point, 2 runs (20 atoms): 13 s (20 k-points) and 20 s (90 k-points) on 4 vCPUs (AMD EPYC).", "Our DFT code, r²SCAN single point with band energies (20 atoms, 20 k-points, bands at 59 k-points): 11 s on 16 vCPUs (AMD EPYC).", "Our DFT code, r²SCAN single point with band energies, 5 runs (20 atoms): from 13 s (20 k-points, bands at 4 k-points) to 18 s (48 k-points, bands at 4 k-points) on 4 vCPUs (AMD EPYC), summing to 80 s.", "Our DFT code, HSE06 single point with band energies (20 atoms, 32 k-points, bands at 2 k-points): 1.9 min on 32 vCPUs (AMD EPYC).", "Our DFT code, r²SCAN DFPT Γ-point phonons, permittivity and Born charges with their ground state (20 atoms, 32 k-points, 32-point k-mesh for the density and further k-points of its own for the field's response): 2.4 min on 16 vCPUs (AMD EPYC).", "Our DFT code, r²SCAN DFPT Γ-point phonons with their ground state (20 atoms, 126 k-points): 2.1 min on 16 vCPUs (AMD EPYC).", "pydefect, finite-size charge corrections, 80 runs: 2 to 7 s each on 4 vCPUs (AMD EPYC), summing to 3.4 min.", "Our DFT code, r²SCAN+rVV10 single point, 5 runs (60 atoms, 1 k-point): from 29 s to 55 s (spin-polarised, charged cell) on 4 vCPUs (Intel Xeon), summing to 3.2 min.", "Our DFT code, r²SCAN+rVV10 single point with band energies (20 atoms, 48 k-points, bands at 4 k-points): 36 s on 4 vCPUs (Intel Xeon).", "Its runs, timed or not, include those on the perfect crystal, and any on an element, but not those behind its hull of competing phases."]}}